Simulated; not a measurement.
{"formula": "PbBiO2Cl", "space_group": "Cmcm", "property": "the band gap in LAK, TASK, mTASK or HLE17, semilocal stand-ins for a hybrid", "method": {"name": "a meta-GGA made for gaps, starting from the crystal as relaxed in r²SCAN", "program": "VASP 6.6.1", "settings": {"functional": "HLE17"}, "run_in": "HLE17", "in_general": "Each meta-GGA is self-consistent on the ground state's structure and magnetic order, without spin–orbit coupling. In our tests against measured gaps, mean errors for s–p semiconductors and wide-gap insulators were: TASK +0.1 and −0.5 eV, mTASK +0.4 and +0.5, LAK −0.2 and −2.4, HLE17 −0.3 and −1.7, and r²SCAN −0.6 and −2.5. All were low for oxides with empty d shells, and TASK averaged −0.7 in oxides and fluorides. VASP gives the levels, and our own scripts find the band edges. Any check in GPAW calls Libxc through a wrapper of our own for LAK and HLE17, and makes some of its PAW files afresh.", "caveats": ["HLE17's authors scaled its exchange and correlation empirically, partly to match semiconductors' measured band gaps, and this crystal may have been among those used."]}, "values": {"band_gap_in_HLE17_in_eV": 2.92, "excess_of_the_least_direct_gap_over_the_band_gap_in_HLE17_in_eV": 0}, "structure": {"cell": {"a": 5.649, "b": 12.501, "c": 5.592}, "sites": [["Pb", "4c", 0, 0.1064, 0.25], ["Bi", "4c", 0, 0.4118, 0.25], ["O", "8e", 0.2634, 0, 0], ["Cl", "4c", 0, 0.7549, 0.25]], "relaxed_in": "r²SCAN", "starting_structure": "a measured one from the Crystallography Open Database"}, "notes_on_the_results": {"notes": ["Band gap in HLE17, by VASP, on the structure that r²SCAN gave: 2.92 eV, direct, at Γ.", "Band gap in r²SCAN itself, by our DFT code in the ground state: 2.57 eV, indirect, from a point near k = (0.58, 0, 0.42) to Γ. Here k is in the reciprocal axes of the conventional cell."]}, "run_times": {"this_calculation": ["VASP, HLE17 ground state and band-edge search (10 atoms, 48 k-points): 2.7 min on 16 vCPUs (Intel Xeon)."]}}